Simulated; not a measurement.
{"step": "Al(N(CH3)2)3Cl* → Al(N(CH3)2)3* + Cl*", "face": "Al₃Ti(110)", "about": "Part of a network of reactions for the thermal atomic layer deposition of Al3Ti on itself. The slab was cut from the crystal at rev-vdW-DF2's lattice (a = 3.833, c = 8.610 Å), and is 8.1 Å thick, with its lowest 57% of atoms held and Al outermost. In rev-vdW-DF2 it had the lowest surface energy of 23 endings of 9 low-index faces that aren't polar, each in its smallest cell, at chemical potentials midway between those of the film's equilibria with its two neighbouring solids. In rev-vdW-DF2's tests of this slab with Cl, CO and an adatom, a finer k-mesh than the energies' moved an energy of adsorption by up to 0.03 eV (1.9%), a wider cell (where the site was the same) by 0.007 eV (0.5%), and more held layers by 0.07 eV (4.5%), where the percentages are of those energies' mean size.", "method": "Plane-wave PAW DFT in our DFT code. rev-vdW-DF2 made the structures and vibrations, from starts that learned potentials proposed, and r²SCAN+rVV10, optB88-vdW and RPBE are single points on those structures. optB88-vdW is close kin to rev-vdW-DF2, so their agreement shows little, and RPBE has no dispersion, so it binds large fragments too weakly. A star marks what is adsorbed. Each fragment is alone in its cell on a clean face, where a film that grows is crowded and rough. Energies are electronic, with no zero-point energy unless they say so. The slab is Al88Ti24, with its lowest 64 atoms held, in a cell of 1.87 nm² by 27.5 Å, with a dipole correction. Its k-mesh is 2×2 shifted for structures and 2×2 shifted for energies, which are extrapolated from a Gaussian smearing of 0.2 eV. Each energy had a search for lower electronic states. rev-vdW-DF2's also tested for a magnet, and the other methods have spin only where it found one. Wavenumbers are with the slab held still, so by the reduced mass the stretch of a bond to one of its atoms is too low, by up to about half where that atom is much the lighter. Reactants and products are each at their lowest found, and apart, from runs that aren't among those timed here. For a metal complex that any cycle doses, a whole silane, H2, O2, O3 and N2O, that is only among the forms in which it lands from the gas. Atoms count as bonded within 1.22 times the sum of their covalent radii plus 0.1 Å, and hollows of different stacking aren't told apart.", "search": "The learned potential PET-MAD began 18 scans and 40 guesses with the bonds half made, and refined the lowest, which it also tried at 24 other places. Another learned potential climbed from 32 copies of the lowest tops. DFT tried 3 of the lowest paths, and a lower one may exist. Moves between sites and conformers are taken to be faster than the step. One calculator jumped between all these structures, which is the likely cause of any warning on its trajectory's energy.", "known_errors": ["Against 15 barriers of small molecules on Ru, Rh, Ir and NiAl, derived from measurements (three are those of functionals that match molecular beams, one of them RPBE), the mean absolute error was 0.41 eV (46% of the mean size) in rev-vdW-DF2, 0.50 (55%) in r²SCAN+rVV10, 0.35 (39%) in optB88-vdW and 0.16 (18%) in RPBE. On average rev-vdW-DF2 put the 7 from the gas 0.56 eV (77%) too low, the 5 splittings on the surface 0.29 eV (31%) too low and the 3 recombinations 0.28 eV (22%) too high. In rev-vdW-DF2, 29 differences between them of over 0.2 eV (0.87 on average) were 58% off, and 86% had the right sign. So rev-vdW-DF2 missed our pass mark (0.2 eV and 25%, with differences under 50% off and 85% right in sign). RPBE met it. Trends between faces are barely tested. No measured case had a halogen, a precursor or a large ligand, or was on Mo or a silicide.", "In all 26 whole reactions that were checked against tabulated enthalpies (of metal halides, carbonyls and RuO₄), all four methods put the way from the gaseous precursor to the film too far uphill, by a mean 1.6 to 1.9 eV a molecule (47% to 57% of the mean size). Their spread doesn't show this error, and how it's shared among the steps is unknown.", "A random 162 steps were searched again on PET-MAD alone, about three times as hard and from another seed. In rev-vdW-DF2 its top was over 0.1 eV lower (about 14% of a typical barrier) in 24, and that much higher in 11. Only 10 of the lower ones were converged saddles that lead to the products, and those were at most 0.5 eV lower.", "As a test of the program alone, VASP made r²SCAN+rVV10 single points on the same structures for 1099 steps of smaller fragments without spin. Its barriers differed from our DFT code's by a mean 0.004 eV (0.6% of their mean size), and by at most 0.03."], "outcome": "The top is a saddle that was converged on DFT's forces, with a negative curvature along its mode. DFT relaxations from its two sides gave the structures before and after it. Those could stop at 0.05 eV/Å, so either may be a shelf and no true minimum.", "top_above_the_reactants_eV": {"rev-vdW-DF2": 0.83, "r²SCAN+rVV10": 0.88, "optB88-vdW": 0.85, "RPBE": 0.59, "range": "0.29 eV, 37% of their mean size (0.05 eV without RPBE)"}, "reaction_energy_eV": {"rev-vdW-DF2": -0.14, "r²SCAN+rVV10": -0.17, "optB88-vdW": -0.06, "RPBE": -0.36, "range": "0.30 eV, 164% of their mean size (0.11 eV without RPBE)", "signs": "agree"}, "rates": {"about": "By transition-state theory, at kT/h over the highest in free energy of the top and the two sides, with no tunnelling, diffusion or count of equivalent paths. Where two fragments meet, a constant is per site, and is to be multiplied by both coverages. The adsorbate's atoms vibrate harmonically on a rigid slab, with imaginary modes and those under 50 cm⁻¹ raised to that, which understates the entropy of what is loosely bound.", "°C": [200, 300, 400], "forward": {"rev-vdW-DF2_zero_point_change_to_the_top_eV": -0.06, "rev-vdW-DF2_prefactor_over_the_top_at_300_°C_per_s": "7.1e+13", "log10_rate_constant_per_s": {"rev-vdW-DF2": [5.5, 7.0, 8.1], "r²SCAN+rVV10": [5.0, 6.6, 7.7], "optB88-vdW": [5.4, 6.9, 8.0], "RPBE": [8.1, 9.2, 9.9], "range": [3.1, 2.6, 2.2], "range_without_RPBE": [0.5, 0.4, 0.4]}}, "backward": {"rev-vdW-DF2_zero_point_change_to_the_top_eV": 0.02, "rev-vdW-DF2_prefactor_over_the_top_at_300_°C_per_s": "7.2e+12", "log10_rate_constant_per_s": {"rev-vdW-DF2": [2.3, 4.1, 5.4], "r²SCAN+rVV10": [1.4, 3.4, 4.8], "optB88-vdW": [3.0, 4.7, 6.0], "RPBE": [2.5, 4.3, 5.6], "range": [1.6, 1.3, 1.2], "range_without_RPBE": [1.6, 1.3, 1.2]}}}, "in_rev-vdW-DF2": {"apart": {"Al(N(CH3)2)3Cl*": "Al to 1 Al; N to 1 Al (×3)", "Al(N(CH3)2)3*": "Al to 4 Al and 1 Ti; N to 1 Al (×2)", "Cl*": "Cl to 2 Al"}, "along_the_path": {"before": {"eV_against_the_top_on_the_structures_mesh": -0.69, "parting_Al1–Cl29_Å": 2.17, "bonded": "N to 1 Al (×2)"}, "top": {"eV_against_the_top_on_the_structures_mesh": 0.0, "parting_Al1–Cl29_Å": 2.89, "bonded": "Al to 2 Al; N to 1 Al (×2); Cl to 1 Al"}, "after": {"eV_against_the_top_on_the_structures_mesh": -0.6, "parting_Al1–Cl29_Å": 4.18, "bonded": "Al to 2 Al and 1 Ti; N to 1 Al (×2); Cl to 2 Al"}}, "at_the_top": {"bonds_to_the_slab_Å": {"Al1–Al(s)": [2.99, 3.06], "N15–Al(s)": [2.07], "N24–Al(s)": [2.02], "Cl29–Al(s)": [2.27]}, "own_bonds_Å": {"Al1–N6": 1.82, "C2–N6": 1.45, "N6–C7": 1.46, "Al1–N15": 1.93, "C11–N15": 1.49, "N15–C16": 1.49, "Al1–N24": 1.96, "C20–N24": 1.49, "N24–C25": 1.48}, "bader_charge_e": -1.28, "bader_charges_e": {"Al1": 2.19, "C2": 0.36, "N6": -1.37, "C7": 0.35, "C11": 0.27, "N15": -1.52, "C16": 0.28, "C20": 0.28, "N24": -1.51, "C25": 0.27, "Cl29": -0.85}, "work_function_eV": {"clean": 4.31, "with_it": 3.9}, "largest_move_of_a_slab_atom_Å": 0.22, "wavenumbers_cm-1": "82i 44 48 61 65 85 113 122 138 141 159 182 191 199 200 215 223 240 246 255 268 273 283 322 347 349 377 396 440 481 525 555 616 872 879 965 1002 1007 1052 1061 1067 1076 1077 1085 1121 1128 1132 1143 1193 1198 1246 1371 1383 1392 1399 1404 1408 1413 1418 1419 1424 1431 1433 1438 1450 1451 1455 1456 1468 2827 2857 2860 2860 2877 2889 2906 2908 2944 2959 2960 2962 2989 2990 2995 3027 3036 3046", "structure_Å": "Al1 0.00 0.00 2.55; C2 0.61 -0.27 5.36; H3 1.71 -0.19 5.54; H4 0.12 0.02 6.31; H5 0.37 -1.32 5.18; N6 0.15 0.58 4.27; C7 0.37 1.98 4.61; H8 1.43 2.19 4.87; H9 0.12 2.64 3.77; H10 -0.25 2.28 5.48; C11 1.87 -2.12 2.71; H12 2.16 -3.15 2.41; H13 1.96 -2.06 3.80; H14 2.58 -1.41 2.26; N15 0.49 -1.85 2.25; C16 -0.38 -2.92 2.80; H17 -1.38 -2.89 2.35; H18 0.05 -3.90 2.53; H19 -0.47 -2.86 3.90; C20 -2.84 -0.61 2.90; H21 -2.81 -1.64 2.51; H22 -2.61 -0.61 3.98; H23 -3.87 -0.25 2.75; N24 -1.90 0.27 2.16; C25 -2.23 1.66 2.56; H26 -2.13 1.77 3.65; H27 -3.27 1.90 2.28; H28 -1.57 2.38 2.05; Cl29 2.61 1.23 2.38; Al(s) -1.92 -0.04 0.17; Al(s) 0.31 -1.81 0.19; Al(s) 2.86 1.51 0.14"}}, "notes": ["Whatever has over nine atoms other than H is in a wider cell than the rest. Each energy is taken against its own cell's clean slab."], "run_times": ["a search for a fragment's poses with the learned potential PET-MAD (141 atoms): 1,095 s on 16 vCPUs (AMD EPYC).", "a search for a step's saddles with the learned potential PET-MAD (141 atoms): 2,537 s on 16 vCPUs (AMD EPYC).", "rev-vdW-DF2 search for a saddle and its ends in our DFT code, with the learned potential PET-MAD choosing the steps (141 atoms): 1,405 s on 16 vCPUs (AMD EPYC).", "rev-vdW-DF2 relaxation of a slab in our DFT code (112 atoms): 39 s on 16 vCPUs (AMD EPYC).", "rev-vdW-DF2 single point on a slab in our DFT code, with a search for lower electronic states, 3 runs (112 to 141 atoms): 21 to 224 s each on 16 vCPUs (AMD EPYC).", "r²SCAN+rVV10 single point on a slab in our DFT code, with a search for lower electronic states, 2 runs (112 to 141 atoms): 121 to 409 s each on 16 vCPUs (AMD EPYC, Intel Xeon).", "optB88-vdW single point on a slab in our DFT code, with a search for lower electronic states, 2 runs (112 to 141 atoms): 41 to 71 s each on 16 vCPUs (AMD EPYC, Intel Xeon).", "RPBE single point on a slab in our DFT code, with a search for lower electronic states, 2 runs (112 to 141 atoms): 27 to 49 s each on 16 vCPUs (AMD EPYC).", "searches for saddles and their ends with a learned potential, and not DFT (141 atoms): 18 s on one shared H100.", "rev-vdW-DF2 force constants of an adsorbate by finite differences in our DFT code, 5 runs (141 atoms): 734 to 1,966 s each on 16 vCPUs (AMD EPYC, Intel Xeon)."]}